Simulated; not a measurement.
{"formula": "CuAl2", "space_group": "I4/mcm", "property": "the elastic constants, and the bulk, shear and Young's moduli", "method": {"name": "small strains, starting from the crystal as relaxed in vdW-DF3-opt2", "program": "VASP 6.6.1", "run_in": "vdW-DF3-opt2", "as_run": ["VASP strained the relaxed crystal, in vdW-DF3-opt2."], "in_general": "The cell is strained slightly along each independent direction, its atoms are relaxed, and the elastic constants are read from the stresses, in the ground state's own method and magnetic order. The moduli are Hill's means for a dense polycrystal at 0 K. They say how a perfect crystal gives at first, and nothing of when it yields or breaks. Our DFT code, VASP or ABINIT gives the forces and stresses, and our own scripts fit the constants to them. Outside our DFT code they also relax the atoms, and they correct VASP's stress for its cutoff."}, "notes": ["VASP strained the relaxed crystal, in vdW-DF3-opt2."], "values": {"bulk_modulus_in_GPa": 100, "shear_modulus_in_GPa": 40, "Young's_modulus_in_GPa": 105}, "structure": {"cell": {"a": 6.058, "c": 4.818}, "sites": [["Cu", "4a", 0, 0, 0.25], ["Al", "8h", 0.1576, 0.6576, 0]], "relaxed_in": "vdW-DF3-opt2", "starting_structure": "a measured one from the Crystallography Open Database"}, "notes_on_the_results": {"notes": ["Elastic constants in GPa (atoms relaxed under strains of about 2%, x along a and y in the plane of a and b): C₁₁ = 178, C₁₂ = 64.2, C₁₃ = 57.0, C₃₃ = 191, C₄₄ = 23.5, C₆₆ = 46.4.", "A polycrystal, by Hill's mean: bulk modulus 100 GPa, shear modulus 39.6 GPa, Young's modulus 105 GPa, Poisson's ratio 0.33."]}, "run_times": {"this_calculation": ["The learned potential PET-OMat, finite-difference Hessian to precondition DFT's relaxation, 4 runs (6 atoms): 14 to 16 s each on 4 vCPUs (AMD EPYC), summing to 59 s.", "VASP, vdW-DF3-opt2 relaxation in a fixed cell for the elastic constants, 4 runs (6 atoms, 14×14×14 k-mesh, 3 steps): 4.3 to 10 min each on 16 vCPUs (AMD EPYC), summing to 25 min.", "Together these used 6.8 vCPU-hours."]}}